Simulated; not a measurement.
{"formula": "Sr2NiV11O22", "space_group": "Pm", "property": "magnetic ground state among collinear orders", "method": {"name": "r²SCAN+U (U = 2.4 eV on Ni and 1 eV on V)", "program": "dft", "known_error": "On oxides and halides with a U in our tests, it told rightly whether a magnet has a net moment or is an antiferromagnet in 158 of 184, missed measured ordered moments by 0.3 μB on average, and gave an order to 10 of 11 that really have none. Its competing phases and elements may have used any of our builds. Put on one zero, their energies agreed within 0.13 meV per atom in nine of ten, but about one magnetic run in fifty ended in another state."}, "notes": ["The moments are spins alone, and a site's is that within a sphere whose radius is about 0.4 of its atom's shortest bond.", "A label such as V1 counts that element's sites, in the structure's order.", "In our tests on oxides, the gap in r²SCAN with a U missed measured ones by 0.5 eV on average, and was about as often too wide as too narrow.", "With a U, an order of the d orbitals can distort a crystal far more than it really does."], "caution": "Some of these results are doubtful; see the notes after them.", "structure": {"cell": {"a": 5.72, "b": 13.089, "c": 5.831, "beta": 119.18}, "sites": [["Sr", "1a", 0, 0, 0], ["Sr", "1b", 0.3117, 0.5, 0.6492], ["Ni", "1a", 0.3214, 0, 0.6603], ["V", "1b", 0.9793, 0.5, 0.9794], ["V", "2c", 0.148, 0.2513, 0.3162], ["V", "2c", 0.1509, 0.2494, 0.8178], ["V", "2c", 0.6458, 0.2514, 0.8145], ["V", "2c", 0.6492, 0.3946, 0.3217], ["V", "2c", 0.6554, 0.1002, 0.3152], ["O", "1a", 0.4943, 0, 0.4439], ["O", "1a", 0.5053, 0, 0.0309], ["O", "1a", 0.9401, 0, 0.4491], ["O", "1b", 0.3485, 0.5, 0.1705], ["O", "1b", 0.8058, 0.5, 0.1704], ["O", "1b", 0.8106, 0.5, 0.6359], ["O", "2c", 0.3045, 0.1705, 0.1429], ["O", "2c", 0.3075, 0.1658, 0.6562], ["O", "2c", 0.4639, 0.3328, 0.9627], ["O", "2c", 0.4722, 0.3337, 0.493], ["O", "2c", 0.8054, 0.1696, 0.1433], ["O", "2c", 0.822, 0.1671, 0.6652], ["O", "2c", 0.9841, 0.3417, 0.9777], ["O", "2c", 0.9935, 0.3315, 0.4941]], "relaxed_in": "r²SCAN+U (U = 2.4 eV on Ni and 1 eV on V)", "starting_structure": "a calculated one from the Materials Project"}, "values": {"magnetic_order": "ferrimagnetic", "kind_of_order_is_decided_in_this_method": true, "net_moment_μB_per_formula_unit": 7.0, "magnetisation_T": 0.21, "site_moments_μB": {"Ni": -1.61, "V1": 0.86, "V6": 0.82, "V3": 0.95, "V5": 1.4, "V4": 1.35, "V2": -1.41, "O1": -0.08, "O8": -0.04, "O11": -0.04, "O3": -0.06, "O2": -0.05, "O6": -0.06, "O12": -0.03}, "list_of_orders": [{"order": "Ni opposed to V (spins opposed in none of the V6–V6 pairs at 2.65 Å, none of the V5–V5 pairs at 2.77 Å, none of the V2–V4 pairs at 2.88 Å, none of the V2–V3 pairs at 2.93 Å, none of the V4–V6 pairs at 3.51 Å, all of the Ni–V6 pairs at 3.59 Å, all at 3.62 Å and none of the V1–V2 pairs at 3.70 Å)", "energy_meV_per_magnetic_atom": -17.7}, {"order": "the ground state's order (spins opposed in none of the V6–V6 pairs at 2.65 Å, none of the V5–V5 pairs at 2.77 Å, all of the V2–V4 pairs at 2.88 Å, all of the V2–V3 pairs at 2.93 Å, none of the V4–V6 pairs at 3.51 Å, all of the Ni–V6 pairs at 3.59 Å, all at 3.62 Å and all of the V1–V2 pairs at 3.70 Å)", "energy_meV_per_magnetic_atom": -10.8}, {"order": "spins opposed in none of the V6–V6 pairs at 2.65 Å, none of the V5–V5 pairs at 2.77 Å, none of the V2–V4 pairs at 2.88 Å, half of the V2–V3 pairs at 2.93 Å, all of the V4–V6 pairs at 3.51 Å, half of the Ni–V6 pairs at 3.59 Å, all at 3.62 Å and all of the V1–V2 pairs at 3.70 Å", "energy_meV_per_magnetic_atom": -4.8}, {"order": "spins opposed in all of the V6–V6 pairs at 2.65 Å, all of the V5–V5 pairs at 2.77 Å, none of the V2–V4 pairs at 2.88 Å, none of the V2–V3 pairs at 2.93 Å, none of the V4–V6 pairs at 3.51 Å, half of the Ni–V6 pairs at 3.59 Å, half at 3.62 Å and half of the V1–V2 pairs at 3.70 Å", "energy_meV_per_magnetic_atom": -2.5}, {"order": "parallel spins", "energy_meV_per_magnetic_atom": 0}]}, "ground_state": {"method": "r²SCAN+U", "program": "dft", "energy_above_hull_meV_per_atom": 29}, "notes_on_the_results": {"notes": ["By their coarse meshes of k-points, the list's energies can be several meV off.", "The crystal's relaxation began in space group Amm2 with 36 atoms in the primitive cell, and didn't keep that symmetry.", "The lowest calculated mixture of competing phases rests on the fitted energy of Ni, with which that metal's compounds are usually off by 0.1 eV for each of its atoms, and seldom by over 0.3. Alloys and other metal-rich compounds of Ni are left out in r²SCAN+U, and one of them might lower the mixture.", "Spins are parallel out to 2.88 Å, and opposed in all of the V2–V4 pairs at 2.91 Å and in all of the V2–V3 pairs at 2.92 Å.", "This is the lowest state found from 63 collinear starts. The list's distances and energies, per Ni or V atom, are from rougher runs with fewer k-points, on the structure relaxed from parallel spins. With the two compared states relaxed and with the full k-points, this state lies 21 meV per Ni or V atom below parallel spins. The order that is lowest in the list ends 2.0 meV per Ni or V atom above this one. The list leaves out further states, from −4.7 up.", "The electrons with a U may settle in several states, and this is the lowest that a search found in this cell. The orbitals with a U have less symmetry than the starting structure, and the atoms were free to follow."]}}